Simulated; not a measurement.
{"conductor": "Ta (bcc)", "space_group": "Im-3m (229)", "shape": "a free-standing (111) film", "atoms_in_the_bare_cut's_repeat": "Ta12", "nominal_thickness_nm_at_r²SCAN's_lattice": 1.15, "series": ["The (111) films of Ta (bcc)", "Conductors' bare films of about 1.15 nm in thickness"], "about": "The ballistic conductance counts the channels that are open along the current, with the atoms at rest. It's the most that this perfect periodic structure could pass, with ideal contacts, and isn't a resistivity: a real line conducts far less once it's longer than a mean free path, and roughness can scatter its surface's states most.", "method": "Plane-wave PAW DFT in VASP, in r²SCAN, PBEsol, RPBE and PBEsol+SOC, at 450 eV, with the datasets Ta_pv, about 15 Å of vacuum and no dipole correction. The structure is r²SCAN's, and in PBEsol and RPBE it's scaled evenly to that method's own bulk volume, without being relaxed again. PBEsol+SOC adds spin–orbit coupling to PBEsol's converged potential, without further self-consistency. The self-consistent run, which gives the work function, has a Gaussian smearing of 0.06 eV, and k-points that span 60 Å or more. In its fixed potential we took the bands and their slopes at 308 k-points in r²SCAN, on a mesh that is 2 times as fine near the Fermi level. Our own script then continued each level linearly across its cell of that mesh, found the chemical potential at 300 K, and averaged the number of open channels over the electrons' energies. The bulk's values are calculated likewise, along the same direction. The nominal thickness is that of a layer that holds the conductor's atoms at the bulk's mean volume for an atom. The excess energy is at 0 K, over as much of the bulk crystal as its atoms make. 1 fΩ m² is 10⁻¹⁵ Ω m², and one quantum is 77.5 µS.", "structure_found_by": "It's a flat cut through the crystal. It keeps r²SCAN's bulk lattice along its plane, in the shortest repeat. PBEsol relaxed all its atoms, both as cut and from a shaken start with no symmetry. The shaken one ended no lower, to within 5 meV, so r²SCAN then relaxed the other. Longer repeats and other packings weren't searched, so it needn't be the lowest form, and a real film might reconstruct or break up. r²SCAN's relaxation has 0.1 eV of smearing, and k-points that span 40 Å or more. With those it also tried a start with parallel moments and one with mixed signs. The cell is 0.058 eV lower with moments, so it was relaxed again with them, and the other methods start from those. Each method's final run also started from larger moments, whose state is taken, with no further relaxation, if it's over 3 meV lower. Another magnetic order may be lower still.", "tests": "Our sums gave free electrons' exact conductance within 1% in one, two and three dimensions, but they can miscount at a node or a small gap, usually upwards, unless the mesh there is very fine. Several metals' bulk conductances are within about 1% of those that a second code, our DFT code, gave by another method, and CoSi's and CuAl2's within 3%. A finer mesh moved most tested bulks' by at most about 1%. In seven films, of Cu, Ru, Mo, NiAl, MoP, CoSi and NbAs, a cutoff of 600 eV, 5 Å more vacuum, denser k-points or a finer mesh for the bands moved r²SCAN's conductance by at most 1.1%, its excess energy by 0.4% and its work function by 0.03 eV (0.7%). ", "lab_check": "The conductance hasn't been checked against measurements. The work functions missed our check, on 24 clean faces of ten elements, in films of 1.5 nm or more, against Derry, Kern and Worth's recommended values (as arXiv:1902.07811 quotes them). On average r²SCAN's were 0.28 eV (5.9%) off, PBEsol's 0.20 eV (4.2%) and RPBE's 0.41 eV (8.7%), mostly too low, where our mark was 5%. Their changes between faces were 38 to 43% off, against a mark of 35%, though about 89% had the right sign.", "doubts": ["Some of these results are doubtful; see the notes after them."], "results": {"r²SCAN": {"ballistic_conductance_along": {"[10-1]": {"in_quanta_of_2e2_over_h_per_nm_of_width": 5.94, "per_area_of_the_cross_section_per_fOhm_m2": 0.401, "the_bulk's_per_fOhm_m2": 1.7, "over_the_bulk's": 0.236, "quanta_with_the_chemical_potential_shifted_by_eV": {"-0.2": 9.78, "-0.1": 7.54, "+0.1": 5.55, "+0.2": 6.43}, "percent_in_the_up_spin": 50, "conductivity_over_the_bulk's_if_all_states_had_one_lifetime": 0.0885}, "[1-21]": {"in_quanta_of_2e2_over_h_per_nm_of_width": 5.87, "per_area_of_the_cross_section_per_fOhm_m2": 0.397, "the_bulk's_per_fOhm_m2": 1.72, "over_the_bulk's": 0.232, "quanta_with_the_chemical_potential_shifted_by_eV": {"-0.2": 9.89, "-0.1": 7.49, "+0.1": 5.59, "+0.2": 6.41}, "percent_in_the_up_spin": 50, "conductivity_over_the_bulk's_if_all_states_had_one_lifetime": 0.0885}}, "density_of_states_at_the_chemical_potential_per_eV_and_atom_of_the_conductor": 0.872, "the_bulk's_density_of_states": 1.22, "work_function_eV": 3.86, "excess_energy_eV_per_atom": 0.573, "excess_energy_per_nominal_surface_J_m2": 2.91, "moments_in_the_atoms'_spheres_muB": {"least": -0.57, "most": 0.57, "sum": 0.0}}, "PBEsol": {"lengths_scaled_by": 0.992, "ballistic_conductance_along": {"[10-1]": {"in_quanta_of_2e2_over_h_per_nm_of_width": 8.91, "per_area_of_the_cross_section_per_fOhm_m2": 0.607, "the_bulk's_per_fOhm_m2": 1.79, "over_the_bulk's": 0.339, "quanta_with_the_chemical_potential_shifted_by_eV": {"-0.2": 11.0, "-0.1": 9.13, "+0.1": 7.11, "+0.2": 7.62}, "conductivity_over_the_bulk's_if_all_states_had_one_lifetime": 0.117}, "[1-21]": {"in_quanta_of_2e2_over_h_per_nm_of_width": 8.93, "per_area_of_the_cross_section_per_fOhm_m2": 0.608, "the_bulk's_per_fOhm_m2": 1.81, "over_the_bulk's": 0.336, "quanta_with_the_chemical_potential_shifted_by_eV": {"-0.2": 11.0, "-0.1": 9.22, "+0.1": 7.2, "+0.2": 7.59}, "conductivity_over_the_bulk's_if_all_states_had_one_lifetime": 0.117}}, "density_of_states_at_the_chemical_potential_per_eV_and_atom_of_the_conductor": 1.49, "the_bulk's_density_of_states": 1.26, "work_function_eV": 3.99, "excess_energy_eV_per_atom": 0.58, "excess_energy_per_nominal_surface_J_m2": 2.99, "moments_in_the_atoms'_spheres_muB": "none"}, "RPBE": {"lengths_scaled_by": 1.0092, "ballistic_conductance_along": {"[10-1]": {"in_quanta_of_2e2_over_h_per_nm_of_width": 8.47, "per_area_of_the_cross_section_per_fOhm_m2": 0.567, "the_bulk's_per_fOhm_m2": 1.68, "over_the_bulk's": 0.337, "quanta_with_the_chemical_potential_shifted_by_eV": {"-0.2": 10.8, "-0.1": 9.37, "+0.1": 7.63, "+0.2": 7.55}, "conductivity_over_the_bulk's_if_all_states_had_one_lifetime": 0.128}, "[1-21]": {"in_quanta_of_2e2_over_h_per_nm_of_width": 8.53, "per_area_of_the_cross_section_per_fOhm_m2": 0.572, "the_bulk's_per_fOhm_m2": 1.7, "over_the_bulk's": 0.336, "quanta_with_the_chemical_potential_shifted_by_eV": {"-0.2": 11.0, "-0.1": 9.44, "+0.1": 7.75, "+0.2": 7.47}, "conductivity_over_the_bulk's_if_all_states_had_one_lifetime": 0.128}}, "density_of_states_at_the_chemical_potential_per_eV_and_atom_of_the_conductor": 1.35, "the_bulk's_density_of_states": 1.33, "work_function_eV": 3.72, "excess_energy_eV_per_atom": 0.516, "excess_energy_per_nominal_surface_J_m2": 2.57, "moments_in_the_atoms'_spheres_muB": "none"}, "PBEsol+SOC": {"lengths_scaled_by": 0.992, "ballistic_conductance_along": {"[10-1]": {"in_quanta_of_2e2_over_h_per_nm_of_width": 7.86, "per_area_of_the_cross_section_per_fOhm_m2": 0.535, "the_bulk's_per_fOhm_m2": 1.8, "over_the_bulk's": 0.297, "quanta_with_the_chemical_potential_shifted_by_eV": {"-0.2": 10.4, "-0.1": 8.49, "+0.1": 6.18, "+0.2": 7.42}, "conductivity_over_the_bulk's_if_all_states_had_one_lifetime": 0.0928}, "[1-21]": {"in_quanta_of_2e2_over_h_per_nm_of_width": 7.85, "per_area_of_the_cross_section_per_fOhm_m2": 0.535, "the_bulk's_per_fOhm_m2": 1.82, "over_the_bulk's": 0.294, "quanta_with_the_chemical_potential_shifted_by_eV": {"-0.2": 10.5, "-0.1": 8.58, "+0.1": 6.23, "+0.2": 7.42}, "conductivity_over_the_bulk's_if_all_states_had_one_lifetime": 0.0928}}, "density_of_states_at_the_chemical_potential_per_eV_and_atom_of_the_conductor": 1.49, "the_bulk's_density_of_states": 1.3}}, "agreement_on_the_conductance_per_area": {"[10-1]": {"range_across_methods_as_percent_of_their_mean": 39, "it_is": "below the bulk's in every method"}, "[1-21]": {"range_across_methods_as_percent_of_their_mean": 40, "it_is": "below the bulk's in every method"}}, "inside_the_film": {"about": "In r²SCAN. The shares of the conductance along [10-1] weigh each state by its projections on the atoms' spheres, which favour d orbitals.", "layers": 12, "spacings_of_the_top_layers_in_the_bulk_and_here_A": [[0.955, 0.712], [0.955, 0.787], [0.955, 1.121]], "percent_of_the_conductance_by_layer_from_the_top": [["Ta", 7.3], ["Ta", 9.2], ["Ta", 5.5], ["Ta", 8.3], ["Ta", 10.1], ["Ta", 9.6], ["Ta", 9.6], ["Ta", 10.1], ["Ta", 8.3], ["Ta", 5.5], ["Ta", 9.2], ["Ta", 7.3]]}, "structure_in_r²SCAN": {"repeat_A": [[4.6793, 0.0, 0.0], [2.3396, 4.0524, 0.0]], "currents'_directions": {"[10-1]": [1.0, 0.0, 0.0], "[1-21]": [0.0, -1.0, 0.0]}, "atoms_A": [["Ta", 4.679, 2.702, 7.806], ["Ta", 2.34, 1.351, 8.518], ["Ta", 0.0, 0.0, 9.305], ["Ta", 4.679, 2.702, 10.427], ["Ta", 2.34, 1.351, 11.329], ["Ta", 0.0, 0.0, 12.252], ["Ta", 4.679, 2.702, 13.248], ["Ta", 2.34, 1.351, 14.171], ["Ta", 0.0, 0.0, 15.073], ["Ta", 4.679, 2.702, 16.195], ["Ta", 2.34, 1.351, 16.982], ["Ta", 0.0, 0.0, 17.694]], "their_moments_muB": [0.57, 0.31, -0.24, 0.05, -0.07, -0.05, 0.05, 0.07, -0.05, 0.24, -0.31, -0.57]}, "notes_on_the_results": {"doubts": ["It has moments in r²SCAN, unlike the bulk in these runs. r²SCAN tends to overestimate a metal's moments, so they may be too large or spurious.", "The methods differ by over half on the largest moment, which is part of their spread."]}, "run_times": ["r²SCAN relaxation of a bulk crystal, in VASP, 2 runs (1 atoms): 11 to 31 s each on 16 vCPUs (AMD EPYC, Intel Xeon).", "r²SCAN bands of a bulk crystal, in VASP (1 atoms): 319 s on 16 vCPUs (Intel Xeon).", "PBEsol relaxation of a bulk crystal, in VASP, 2 runs (1 atoms): 5 to 12 s each on 16 vCPUs (AMD EPYC, Intel Xeon).", "PBEsol bands of a bulk crystal, in VASP (1 atoms): 77 s on 16 vCPUs (AMD EPYC).", "RPBE relaxation of a bulk crystal, in VASP, 2 runs (1 atoms): 8 to 14 s each on 16 vCPUs (AMD EPYC).", "RPBE bands of a bulk crystal, in VASP (1 atoms): 88 s on 16 vCPUs (AMD EPYC).", "PBEsol bands with spin–orbit coupling of a bulk crystal, in VASP (1 atoms): 309 s on 16 vCPUs (Intel Xeon).", "PBEsol relaxation of a film, in VASP, 2 runs (12 atoms): 256 to 667 s each on 16 vCPUs (AMD EPYC, Intel Xeon).", "r²SCAN relaxation of a film, in VASP, 2 runs (12 atoms): 572 to 1,082 s each on 16 vCPUs (Intel Xeon).", "r²SCAN single point of a film, in VASP, 3 runs (12 atoms): 408 to 868 s each on 16 vCPUs (AMD EPYC, Intel Xeon).", "r²SCAN bands of a film, in VASP (12 atoms): 10,059 s on 16 vCPUs (Intel Xeon).", "r²SCAN single point of a bulk crystal, in VASP (1 atoms): 76 s on 16 vCPUs (Intel Xeon).", "PBEsol bands of a film, in VASP (12 atoms): 6,237 s on 16 vCPUs (AMD EPYC).", "PBEsol single point of a film, in VASP (12 atoms): 249 s on 16 vCPUs (Intel Xeon).", "PBEsol single point of a bulk crystal, in VASP (1 atoms): 23 s on 16 vCPUs (AMD EPYC).", "RPBE bands of a film, in VASP (12 atoms): 4,214 s on 16 vCPUs (Intel Xeon).", "RPBE single point of a film, in VASP (12 atoms): 400 s on 16 vCPUs (AMD EPYC).", "RPBE single point of a bulk crystal, in VASP (1 atoms): 25 s on 16 vCPUs (AMD EPYC).", "PBEsol bands with spin–orbit coupling of a film, in VASP (12 atoms): 7,107 s on 16 vCPUs (AMD EPYC)."]}